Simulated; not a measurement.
{"title": "Infrared bands before and after a step. Si₂H₆(g) → SiH₃* + SiH₃*, at the two atoms of one dimer (bare Si and bare Si) on otherwise H-covered Si₀.₇₅Ge₀.₂₅(001)-2×1", "sort": "dissociative adsorption", "process": "epitaxy on Si₀.₇₅Ge₀.₂₅ from the vapour, or its doping, pretreatment or contamination", "equation": "Si₂H₆(g) → SiH₃* + SiH₃*", "surface": "H-covered Si₀.₇₅Ge₀.₂₅(001)-2×1: rows of dimers, eight to a cell. Each dangling bond bears H, except at the reacting site. The site is the two atoms of one dimer (Si and Si), which are bare. What it costs to uncover a site isn't counted. In the equation, * marks a group on the surface.", "molecules": ["disilane"], "series": [{"series": "dissociative adsorption, as the crystal changes (reaction: Si₂H₆(g) → SiH₃* + SiH₃*; face: (001)-2×1; cover of the other sites: H; site: the two atoms of one dimer)", "what_changes": "the crystal", "here": "Si₀.₇₅Ge₀.₂₅, at the two atoms of one dimer (bare Si and bare Si)"}, {"series": "dissociative adsorption, as the strain changes (reaction: Si₂H₆(g) → SiH₃* + SiH₃*; crystal: Si₀.₇₅Ge₀.₂₅; face: (001)-2×1; cover of the other sites: H; at the two atoms of one dimer (bare Si and bare Si))", "what_changes": "the strain", "here": "none"}, {"series": "dissociative adsorption, as the reaction changes (crystal: Si₀.₇₅Ge₀.₂₅; face: (001)-2×1; cover of the other sites: H; at the two atoms of one dimer (bare Si and bare Si))", "what_changes": "the reaction", "here": "Si₂H₆(g) → SiH₃* + SiH₃*"}], "method": {"structures": "The slab has 7 atomic layers, and was built at the weighted mean of the r²SCAN+rVV10 lattice constants of Si and Ge. Its atoms are in one fixed random arrangement, apart from the site's, and other arrangements would give other values. Its lowest two layers are held, as is the underside's ending of H. The top's reconstruction and cover were chosen, and weren't tested against others. A learned potential (or in a few steps a rule) proposed the step's product, and r²SCAN+rVV10 in our DFT code relaxed it and the surface before the step. Lower forms may exist. The periodic cell is 15.53 by 15.53 Å at 90°, with about 10 Å of vacuum along z. For this record each method relaxed all but the 64 held atoms again, in that same cell, by our quasi-Newton optimiser on VASP's forces, to 0.015 eV/Å unless a doubt says otherwise.", "dft": "Plane-wave PAW DFT in VASP 6.6.1, with a cutoff of 520 eV, the single k-point (0.25, 0.25), Gaussian smearing of 0.02 eV, a dipole correction, and no spin unless a note says so. The slab's Ge has no semicore shells, but for some or all of the atoms that move. A value is r²SCAN+rVV10's unless it names another method.", "vibrations": "Each method's force constants are from central differences of its forces, at ±0.03 Å, or ±0.015 Å for an H on C, N, O, F or another H. Only the atoms whose positions are listed move: the added and the reacting groups, some other groups whose bond to H the step stretches, shortens or turns, and some of the atoms that hold them. The others are held in place, and atoms that a translation of the slab relates share their constants.", "bands": "A band gathers nearby modes with one assignment, and gives their summed intensity and their mean wavenumber, weighted by the intensities of r²SCAN+rVV10's modes. Another method's modes, and those with every moving H replaced by D, are matched by overlap, and left out where that is poor. Modes under 300 cm⁻¹ aren't given, nor the slab's own, nor most that are dark because like groups move out of phase. A band's coupling is the kinetic energy that the held neighbours would have as free masses, as a share of its own. It's stated from 4%, where the band is less sure, and the band is left out from 8%, or from 30% for a ligand's own motion. Some that are given still lie among the slab's own phonons, and would mix with them.", "assignments": "Our code makes the assignments, by each bond's share of the potential energy and the bends' kinetic energies. Shares are rough for bends, and for bonds in a ring or a bridge, so a name with a share under half is unsure too. “On” lists a group's bonded neighbours, and a dash says nothing of a bond's order. Symmetric and antisymmetric compare a bridge's bonds to like atoms, and otherwise the like bonds of the atom that is named first. A force constant is the Cartesian one between the bond's two atoms, along the bond, and not a valence one.", "intensities": "An intensity is the usual double-harmonic one, per mole of cells, for only the named directions of the field. The normal one is from the slope of the whole cell's dipole, so it includes the slab's screening, and is that for a field in the vacuum. That slope is found from the forces in fields of ±0.1 V/Å. The in-plane one sums both directions, from PBEsol's Born charges by perturbation theory, with no dipole correction. These are rough on so few k-points, and what their sum misses zero by is taken off the slab's own heavy atoms. ", "anharmonicity": "“With anharmonicity” is an estimate for stretches of H, which takes each bond as a Morse oscillator whose exponent is from DFT's forces at ±0.06 Å, with one exponent for all of a carbon's H. It's rough for hydrogen-bonded groups."}, "known_errors": ["Against 31 measured bands of groups on semiconductors, r²SCAN+rVV10's wavenumbers (with anharmonicity for stretches of H, and otherwise harmonic) are a median 0.6% off, or 12 cm⁻¹, with 12 too high. 30 are within 6%, and the worst is 7% off. Of 23 differences of 20 cm⁻¹ or more between like bands, 23 have the right sign, and their median error is 30%. That passed our marks, which were a median of 2.5%, nine in ten within 6%, four signs in five, and differences to 50%.", "Intensities weren't checked on surfaces. In 21 measured bands of 8 small gases, r²SCAN+rVV10's are a median 18% off, and lie between 0.7 and 1.6 times the measured ones, which are themselves unsure by 10 to 20%.", "On 10 structures, letting one more shell of atoms move moved the bands above 1200 cm⁻¹ by a median of under 0.1% (at most 0.9%), and moved or split the lower ones by a median 0.7% (at most 7.4%). The former's intensities of over 10 km/mol changed by a median of under 1% (at most 87%).", "On 10 structures, a cutoff of 800 eV with finer grids (or on a metal a finer k-mesh and semicore shells) moved the bands above 1200 cm⁻¹ by a median 0.4% (at most 0.9%), and moved or split the lower ones by a median 0.2% (at most 2.1%). The former's intensities of over 10 km/mol changed by a median 3% (at most 25%).", "Wavenumbers are unscaled, and are for this one structure at rest, with its periodic images moving in phase. Overtones, Fermi resonances, line widths, temperature, other conformers and sites, and coupling to groups that are held are all left out."], "after_the_step": {"moving_atoms": "Si₄H₆", "modes_given": "18 of 30", "bands": [{"assignment": "antisymmetric Si–H stretch of SiH₃ on Si", "at": "Si159 Si160", "modes": 4, "harmonic_per_cm": {"r²SCAN+rVV10": 2209, "rev-vdW-DF2": 2139, "PBEsol": 2142}, "range_per_cm": [2205, 2213], "with_anharmonicity_per_cm": 2132, "harmonic_with_D_per_cm": 1596, "bond_Å": {"r²SCAN+rVV10": 1.486, "rev-vdW-DF2": 1.498, "PBEsol": 1.501}, "force_constant_eV_per_Å2": 16.5}, {"assignment": "symmetric Si–H stretch of SiH₃ on Si", "at": "Si159 Si160", "modes": 2, "harmonic_per_cm": {"r²SCAN+rVV10": 2194, "rev-vdW-DF2": 2122, "PBEsol": 2124}, "with_anharmonicity_per_cm": 2117, "harmonic_with_D_per_cm": 1561, "bond_Å": {"r²SCAN+rVV10": 1.486, "rev-vdW-DF2": 1.498, "PBEsol": 1.501}, "force_constant_eV_per_Å2": 16.5}, {"assignment": "antisymmetric deformation of SiH₃ on Si", "at": "Si159 Si160", "modes": 4, "harmonic_per_cm": {"r²SCAN+rVV10": 936, "rev-vdW-DF2": 904, "PBEsol": 886}, "range_per_cm": [933, 939], "harmonic_with_D_per_cm": 670}, {"assignment": "umbrella of SiH₃ on Si", "at": "Si159 Si160", "modes": 2, "harmonic_per_cm": {"r²SCAN+rVV10": 857, "rev-vdW-DF2": 829, "PBEsol": 804}, "range_per_cm": [850, 866], "by_field_per_cm": {"normal": 866, "in_plane": 850}, "harmonic_with_D_per_cm": 638}, {"assignment": "rock of SiH₃ on Si", "at": "Si159 Si160", "share_percent": 79, "mixed_with": "motion of the slab's own bonds (18%)", "modes": 4, "harmonic_per_cm": {"r²SCAN+rVV10": 518, "rev-vdW-DF2": 502, "PBEsol": 490}, "range_per_cm": [512, 529], "harmonic_with_D_per_cm": 410, "normal_intensity_km_per_mol": {"r²SCAN+rVV10": 1.0, "rev-vdW-DF2": 1.0, "PBEsol": 0.8}}, {"assignment": "Si–Si stretch of SiH₃ on Si", "at": "Si159 Si160", "share_percent": 74, "mixed_with": "motion of the slab's own bonds (25%)", "modes": 2, "harmonic_per_cm": {"r²SCAN+rVV10": 465, "rev-vdW-DF2": 450, "PBEsol": 451}, "harmonic_with_D_per_cm": 462, "normal_intensity_km_per_mol": {"r²SCAN+rVV10": 0.0, "rev-vdW-DF2": 0.0, "PBEsol": 0.0}, "bond_Å": {"r²SCAN+rVV10": 2.335, "rev-vdW-DF2": 2.345, "PBEsol": 2.338}, "force_constant_eV_per_Å2": 9.1}], "positions_Å": "Si11 8.54 7.83 13.87; Si12 10.95 7.77 13.83; Si159 7.69 7.90 16.04; Si160 11.79 7.73 16.01; H161 11.57 9.03 16.69; H162 11.11 6.66 16.78; H163 13.25 7.45 15.99; H164 8.39 8.94 16.84; H165 6.24 8.23 15.99; H166 7.85 6.59 16.71"}, "difference_spectrum": {"about": "r²SCAN+rVV10's harmonic spectrum of the moving groups alone, after the step less before, for a field along the normal, with Gaussian lines 20 cm⁻¹ wide at half height. These are its largest peaks above 1000 cm⁻¹ that come from the bands given, each as the km/mol of one line of the same height. A band that only shifts makes a loss beside a gain, though one of the two can be too low or too weak to be listed. Gases aren't included. Nor are any groups that were held, whose intensities can change by as much or more, as an adsorbate screens or turns them.", "peaks": [{"per_cm": 2197, "mostly": "symmetric Si–H stretch of SiH₃ on Si"}]}, "notes": ["No bands were calculated before the step, where the reacting site has only bare atoms."], "run_times": ["r²SCAN+rVV10 relaxation in VASP, after a rough warm-up in PBEsol (166 atoms): 850 s on 32 vCPUs (AMD EPYC).", "r²SCAN+rVV10 force constants and dipole derivatives by finite differences in VASP, after a rough warm-up in PBEsol, 3 runs (166 atoms): 4,128 to 9,447 s each on 32 vCPUs (Intel Xeon).", "r²SCAN+rVV10 forces in two fields along the normal in VASP, after a rough warm-up in PBEsol (166 atoms): 954 s on 32 vCPUs (AMD EPYC).", "rev-vdW-DF2 relaxation in VASP, after a rough warm-up in PBEsol (166 atoms): 1,506 s on 16 vCPUs (AMD EPYC).", "rev-vdW-DF2 force constants and dipole derivatives by finite differences in VASP, after a rough warm-up in PBEsol, 2 runs (166 atoms): 7,221 to 12,253 s each on 16 vCPUs (AMD EPYC, Intel Xeon).", "rev-vdW-DF2 forces in two fields along the normal in VASP, after a rough warm-up in PBEsol (166 atoms): 1,144 s on 16 vCPUs (AMD EPYC).", "PBEsol relaxation in VASP, after a rough warm-up in PBEsol (166 atoms): 967 s on 16 vCPUs (AMD EPYC).", "PBEsol force constants and dipole derivatives by finite differences in VASP, after a rough warm-up in PBEsol, 2 runs (166 atoms): 2,901 to 5,708 s each on 16 vCPUs (AMD EPYC, Intel Xeon).", "PBEsol Born charges by perturbation theory in VASP, after a rough warm-up in PBEsol (166 atoms): 2,939 s on 16 vCPUs (AMD EPYC).", "PBEsol forces in two fields along the normal in VASP, after a rough warm-up in PBEsol (166 atoms): 868 s on 16 vCPUs (AMD EPYC)."]}